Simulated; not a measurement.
{"step": "CCC* → C2* + C*", "face": "TiSi(210)", "about": "Part of a network of reactions for the thermal atomic layer deposition of TiSi on itself. The slab was cut from the crystal at rev-vdW-DF2's lattice (a = 6.520, b = 3.632, c = 4.994 Å), and is 8.2 Å thick, with its lowest 56% of atoms held and Si outermost. In rev-vdW-DF2 it had the lowest surface energy of 38 endings of 9 low-index faces that aren't polar, each in its smallest cell, at chemical potentials midway between those of the film's equilibria with its two neighbouring solids. In rev-vdW-DF2's tests of this slab with Cl, CO and an adatom, a finer k-mesh than the energies' moved an energy of adsorption by up to 0.005 eV (0.3%), a wider cell (where the site was the same) by 0.006 eV (0.4%), and more held layers by 0.03 eV (1.6%), where the percentages are of those energies' mean size.", "method": "Plane-wave PAW DFT in our DFT code. rev-vdW-DF2 made the structures and vibrations, from starts that learned potentials proposed, and r²SCAN+rVV10, optB88-vdW and RPBE are single points on those structures. optB88-vdW is close kin to rev-vdW-DF2, so their agreement shows little, and RPBE has no dispersion, so it binds large fragments too weakly. A star marks what is adsorbed. Each fragment is alone in its cell on a clean face, where a film that grows is crowded and rough. Energies are electronic, with no zero-point energy unless they say so. The slab is Ti32Si32, with its lowest 36 atoms held, in a cell of 0.97 nm² by 22.5 Å, with a dipole correction. Its k-mesh is 2×2 shifted for structures and 3×3 shifted for energies, which are extrapolated from a Gaussian smearing of 0.2 eV. Each energy had a search for lower electronic states. rev-vdW-DF2's also tested for a magnet, and the other methods have spin only where it found one. Wavenumbers are with the slab held still, so by the reduced mass the stretch of a bond to one of its atoms is too low, by up to about half where that atom is much the lighter. Reactants and products are each at their lowest found, and apart, from runs that aren't among those timed here. Atoms count as bonded within 1.22 times the sum of their covalent radii plus 0.1 Å, and hollows of different stacking aren't told apart.", "search": "The learned potential PET-MAD began 18 scans and 40 guesses with the bonds half made, and refined the lowest, which it also tried at 24 other places. Another learned potential climbed from 32 copies of the lowest tops. DFT tried 1 of the lowest paths, and a lower one may exist. Moves between sites and conformers are taken to be faster than the step. One calculator jumped between all these structures, which is the likely cause of any warning on its trajectory's energy.", "known_errors": ["Against 15 barriers of small molecules on Ru, Rh, Ir and NiAl, derived from measurements (three are those of functionals that match molecular beams, one of them RPBE), the mean absolute error was 0.41 eV (46% of the mean size) in rev-vdW-DF2, 0.50 (55%) in r²SCAN+rVV10, 0.35 (39%) in optB88-vdW and 0.16 (18%) in RPBE. On average rev-vdW-DF2 put the 7 from the gas 0.56 eV (77%) too low, the 5 splittings on the surface 0.29 eV (31%) too low and the 3 recombinations 0.28 eV (22%) too high. In rev-vdW-DF2, 29 differences between them of over 0.2 eV (0.87 on average) were 58% off, and 86% had the right sign. So rev-vdW-DF2 missed our pass mark (0.2 eV and 25%, with differences under 50% off and 85% right in sign). RPBE met it. Trends between faces are barely tested. No measured case had a halogen, a precursor or a large ligand, or was on Mo or a silicide.", "No measured case had B, Si, P, a bare cluster or a C–C scission, and the error in an energy of formation grows with each atom.", "A random 162 steps were searched again on PET-MAD alone, about three times as hard and from another seed. In rev-vdW-DF2 its top was over 0.1 eV lower (about 14% of a typical barrier) in 24, and that much higher in 11. Only 10 of the lower ones were converged saddles that lead to the products, and those were at most 0.5 eV lower.", "As a test of the program alone, VASP made r²SCAN+rVV10 single points on the same structures for 1099 steps of smaller fragments without spin. Its barriers differed from our DFT code's by a mean 0.004 eV (0.6% of their mean size), and by at most 0.03."], "outcome": "The top is a saddle that was converged on DFT's forces, with a negative curvature along its mode. DFT relaxations from its two sides gave the structures before and after it. Those could stop at 0.05 eV/Å, so either may be a shelf and no true minimum.", "top_above_the_reactants_eV": {"rev-vdW-DF2": 2.01, "r²SCAN+rVV10": 2.12, "optB88-vdW": 2.01, "RPBE": 2.2, "range": "0.19 eV, 9% of their mean size (0.11 eV without RPBE)"}, "reaction_energy_eV": {"rev-vdW-DF2": 0.77, "r²SCAN+rVV10": 0.84, "optB88-vdW": 0.73, "RPBE": 0.97, "range": "0.24 eV, 29% of their mean size (0.11 eV without RPBE)", "signs": "agree"}, "rates": {"about": "By transition-state theory, at kT/h over the highest in free energy of the top and the two sides, with no tunnelling, diffusion or count of equivalent paths. Where two fragments meet, a constant is per site, and is to be multiplied by both coverages. The adsorbate's atoms vibrate harmonically on a rigid slab, with imaginary modes and those under 50 cm⁻¹ raised to that, which understates the entropy of what is loosely bound.", "°C": [200, 300, 400], "forward": {"rev-vdW-DF2_zero_point_change_to_the_top_eV": -0.05, "rev-vdW-DF2_prefactor_over_the_top_at_300_°C_per_s": "6.8e+12", "log10_rate_constant_per_s": {"rev-vdW-DF2": [-8.1, -4.4, -1.8], "r²SCAN+rVV10": [-9.3, -5.4, -2.6], "optB88-vdW": [-8.1, -4.4, -1.8], "RPBE": [-10.1, -6.1, -3.2], "range": [2.0, 1.7, 1.4], "range_without_RPBE": [1.2, 1.0, 0.8]}}, "backward": {"rev-vdW-DF2_zero_point_change_to_the_top_eV": -0.02, "rev-vdW-DF2_prefactor_over_the_top_at_300_°C_per_s": "8.1e+12", "log10_rate_constant_per_s": {"rev-vdW-DF2": [-0.1, 2.2, 3.8], "r²SCAN+rVV10": [-0.5, 1.9, 3.5], "optB88-vdW": [-0.5, 1.9, 3.6], "RPBE": [0.0, 2.3, 3.9], "range": [0.5, 0.4, 0.4], "range_without_RPBE": [0.4, 0.3, 0.3]}}}, "in_rev-vdW-DF2": {"apart": {"CCC*": "C to 1 Si and 2 Ti (×2); C to 1 Ti", "C*": "C to 1 Si and 4 Ti", "C2*": "C to 1 Si and 2 Ti (×2)"}, "along_the_path": {"before": {"eV_against_the_top_on_the_structures_mesh": -1.97, "parting_C2–C3_Å": 1.33, "bonded": "C to 1 Si and 2 Ti (×2); C to 1 Ti"}, "top": {"eV_against_the_top_on_the_structures_mesh": 0.0, "parting_C2–C3_Å": 1.92, "bonded": "C to 1 Si and 2 Ti (×2); C to 2 Si and 3 Ti"}, "after": {"eV_against_the_top_on_the_structures_mesh": -0.57, "parting_C2–C3_Å": 2.67, "bonded": "C to 1 Si and 2 Ti (×2); C to 2 Si and 3 Ti"}}, "at_the_top": {"bonds_to_the_slab_Å": {"C1–Si(s)": [1.8], "C1–Ti(s)": [2.18, 2.25], "C2–Si(s)": [1.91], "C2–Ti(s)": [2.22, 2.28], "C3–Si(s)": [1.83, 2.17], "C3–Ti(s)": [1.95, 2.17, 2.55]}, "own_bonds_Å": {"C1–C2": 1.33, "C2–C3": 1.92}, "bader_charge_e": -3.81, "bader_charges_e": {"C1": -1.21, "C2": -0.83, "C3": -1.77}, "work_function_eV": {"clean": 4.59, "with_it": 4.64}, "d_band_centre_of_the_bonded_atoms_when_clean_eV": 1.04, "largest_move_of_a_slab_atom_Å": 0.79, "wavenumbers_cm-1": "343i 293 344 375 414 452 588 819 1462", "structure_Å": "C1 0.00 0.00 0.86; C2 0.89 -0.98 0.70; C3 0.46 -2.68 -0.10; Ti(s) -0.64 -1.27 -0.88; Ti(s) 1.56 0.93 -0.36; Si(s) -1.27 1.05 0.12; Si(s) 2.26 -1.53 -0.50; Ti(s) 1.22 -3.34 -2.44; Ti(s) -0.87 -4.37 -0.35; Si(s) 1.65 -3.96 0.43"}}, "notes_on_the_results": {"doubts": ["C* moves an atom of the slab by 1.02 Å, so it doesn't simply lie on the face as that was cut.", "The top moves an atom of the slab by 0.79 Å, so it doesn't simply lie on the face as that was cut."]}, "run_times": ["a search for a fragment's poses with the learned potential PET-MAD (67 atoms): 419 s on 16 vCPUs (Intel Xeon).", "a search for a step's saddles with the learned potential PET-MAD (67 atoms): 853 s on 16 vCPUs (Intel Xeon).", "rev-vdW-DF2 search for a saddle and its ends in our DFT code, with the learned potential PET-MAD choosing the steps (67 atoms): 282 s on 16 vCPUs (AMD EPYC).", "rev-vdW-DF2 relaxation of a slab in our DFT code (64 atoms): 52 s on 16 vCPUs (Intel Xeon).", "rev-vdW-DF2 single point on a slab in our DFT code, with a search for lower electronic states, 3 runs (64 to 67 atoms): 15 to 540 s each on 16 vCPUs (AMD EPYC, Intel Xeon).", "r²SCAN+rVV10 single point on a slab in our DFT code, with a search for lower electronic states, 2 runs (64 to 67 atoms): 106 to 273 s each on 16 vCPUs (AMD EPYC, Intel Xeon).", "optB88-vdW single point on a slab in our DFT code, with a search for lower electronic states, 2 runs (64 to 67 atoms): 35 to 37 s each on 16 vCPUs (AMD EPYC, Intel Xeon).", "RPBE single point on a slab in our DFT code, with a search for lower electronic states, 2 runs (64 to 67 atoms): 26 to 58 s each on 16 vCPUs (AMD EPYC, Intel Xeon).", "searches for saddles and their ends with a learned potential, and not DFT (67 atoms): 14 s on one shared H100.", "rev-vdW-DF2 force constants of an adsorbate by finite differences in our DFT code (67 atoms): 258 s on 16 vCPUs (Intel Xeon)."]}